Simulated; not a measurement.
{"formula": "LaAs2P3", "space_group": "P2_1/m", "property": "electronic permittivity and Born charges", "method": {"name": "HSE06 perturbation theory, with the ions held, on the structure from r²SCAN", "program": "dft", "known_error": "In our tests of HSE06 on 19 crystals without moments, the electronic permittivity was typically 2% from the measured one, and at worst 35% too low."}, "notes": ["HSE06, or a U, can also open a gap in a crystal that is really a metal, and an insulator's response then doesn't apply to it.", "The indices and the reflectance, at normal incidence, hold well below the gap and above the vibrations, and the polarisability is by Clausius and Mossotti's relation. A single permittivity is a mean over directions, and the single index and the reflectance follow from the mean electronic permittivity. The principal indices are listed lowest first, and the birefringence is their spread.", "Tensors have x along a and y in the plane of a and b, and a Born tensor is that of the atom at its site's listed position, with a row for each direction of the field. An element's sites are numbered in the structure's order.", "The structure's stability wasn't tested in HSE06."], "caution": "Some of these results are doubtful; see the notes after them.", "structure": {"cell": {"a": 4.967, "b": 9.854, "c": 5.771, "beta": 107.26}, "sites": [["La", "2e", 0.0807, 0.25, 0.3861], ["As", "4f", 0.2785, 0.5517, 0.3778], ["P", "2e", 0.2837, 0.25, 0.9325], ["P", "4f", 0.3841, 0.593, 0.0219]], "relaxed_in": "r²SCAN", "starting_structure": "a calculated one, made by putting other elements into a structure from the Materials Project or the Crystallography Open Database and relaxing it with the learned potential PET-OMat"}, "values": {"electronic_permittivity": 13.0, "refractive_index": 3.6, "principal_refractive_indices": [3.52, 3.622, 3.663], "birefringence": 0.143, "reflectance_below_the_gap": 0.32, "electronic_polarisability_Å3_per_formula_unit": 25.7, "electronic_permittivity_tensor": [[12.4, 0, 0.1], [0, 13.4, 0], [0.1, 0, 13.1]], "born_charges_e": [{"site": "La", "mean": 3.92, "tensor": [[3.93, 0, -0.18], [0, 4.23, 0], [0.54, 0, 3.61]]}, {"site": "As", "mean": -1.36, "tensor": [[-1.24, -0.27, 0.4], [-0.57, -1.77, -0.57], [0.28, -0.16, -1.08]]}, {"site": "P1", "mean": -1.45, "tensor": [[-1.5, 0, 0.53], [0, -1.4, 0], [0.61, 0, -1.46]]}, {"site": "P2", "mean": 0.13, "tensor": [[0.03, 0.39, -0.58], [0.82, 0.35, 0.33], [-0.86, 0.13, 0.01]]}]}, "ground_state": {"method": "r²SCAN", "program": "dft", "energy_above_hull_meV_per_atom": 11, "magnetic_order": "none"}, "notes_on_the_results": {"notes": ["The crystal has no gap in r²SCAN, and a separate run found one of 0.09 eV in HSE06.", "Where the gap without exact exchange is narrow or closed, as it is here, HSE06's electronic permittivity can be far off.", "The remaining notes are on the crystal's structure and ground state.", "The ground state's bands, in r²SCAN, touch or overlap only slightly, and that functional can close a real gap."]}, "run_times": {"this_property": ["HSE06 single point (12 atoms, 40 k-points): 16 s on 16 vCPUs (AMD EPYC).", "HSE06 DFPT permittivity and Born charges with their ground state (12 atoms, 40 k-points, 256-point k-mesh for the field's response in a reduced basis, 600-point k-mesh for the sum of the electric susceptibility, 12-point k-mesh for the exact exchange in that response): 30 min on 32 vCPUs (AMD EPYC).", "Together these used 16 vCPU-hours."]}}